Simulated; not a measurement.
{"formula": "SrInPaO5", "space_group": "C2/c", "property": "relaxed structure and formation energy", "method": {"name": "r²SCAN", "program": "dft", "known_error": "On compounds of Pa to Cm in our tests, with or without rVV10, it missed over 50 measured formation enthalpies by 0.07 to 0.08 eV per atom and 147 volumes by 2.2% on average. Its competing phases and elements may have used any of our builds. Put on one zero, their energies agreed within 0.13 meV per atom in nine of ten, but about one magnetic run in fifty ended in another state."}, "notes": ["A learned potential took the relaxation's first steps, and DFT finished it. No distortion of lower symmetry was looked for, except any that an order of spins or orbitals brings, so the crystal may be unstable against one.", "The values with spin–orbit coupling rest on a further run, with no atom moved. All the others leave it out. With Pa to Cm we haven't tested the coupling's effect on the formation energy against measurement, and it can differ much between functionals and between programs.", "The hull is built from a list of measured and predicted phases of these elements, in the same method. Most of those were relaxed by a learned potential and then loosely by DFT, which in a few left the potential's cell as it was.", "In our tests the cohesive energies of Th to Cm missed by up to 1 eV per atom.", "A label such as O1 counts that element's sites, in the structure's order.", "Our list of phases has no other structure of this formula, so none was compared.", "Few compounds of Pa have been made, so a missing competing phase is likelier than usual.", "Protactinium has no stable isotope, so this crystal is radioactive.", "Where empty 5f levels set the gap, that in r²SCAN can be far narrower than a hybrid functional's, and we haven't tested it against measurement.", "With spin–orbit coupling a gap in r²SCAN is usually too narrow, so it needn't be nearer the real one than the gap without."], "structure": {"cell": {"a": 7.31, "b": 10.062, "c": 8.061, "beta": 113.85}, "sites": [["Sr", "4e", 0, 0.3283, 0.25], ["In", "4e", 0, 0.681, 0.25], ["Pa", "4a", 0, 0, 0], ["O", "4e", 0, 0.0799, 0.25], ["O", "8f", 0.1091, 0.2017, 0.6042], ["O", "8f", 0.1896, 0.4556, 0.9214]], "relaxed_in": "r²SCAN", "before_relaxation": {"source": "a calculated one from the Alexandria database", "space_group": "C2/c", "cell": {"a": 7.467, "b": 10.125, "c": 8.173, "beta": 114.78}, "sites": [["Sr", "4e", 0, 0.3246, 0.25], ["In", "4e", 0, 0.6809, 0.25], ["Pa", "4a", 0, 0, 0], ["O", "4e", 0, 0.0757, 0.25], ["O", "8f", 0.1029, 0.2044, 0.5987], ["O", "8f", 0.1925, 0.459, 0.9149]]}}, "values": {"formation_energy_eV_per_atom": -3.017, "energy_above_hull_meV_per_atom": 138, "cohesive_energy_eV_per_atom": 6.11, "band_gap_eV": 3.31, "gap_is_direct": false, "least_direct_gap_eV": 3.45, "density_g_per_cm3": 6.29, "volume_Å3_per_atom": 16.95, "magnetic_order": "none", "formation_energy_with_spin_orbit_eV_per_atom": -3.032, "band_gap_with_spin_orbit_eV": 3.1, "least_direct_gap_with_spin_orbit_eV": 3.2, "dimensions_of_bonding": 3, "is_polar": false, "nearest_neighbours_Å": {"In–O": 2.04, "Pa–O": 2.14, "Sr–O": 2.5}, "neighbours": {"Sr": "7 O at 2.50 to 2.93 Å", "In": "4 O at 2.04 Å [InO₄ tetrahedron, angles 95 to 118°]", "Pa": "6 O (2 at 2.14, 2 at 2.17 and 2 at 2.22 Å) [PaO₆ octahedron, angles 83 to 97°]", "O1": "2 Pa at 2.17 Å (137° apart) and 1 Sr at 2.50 Å", "O2": "1 In at 2.04 Å, 1 Pa at 2.22 Å and 2 Sr at 2.63 and 2.93 Å", "O3": "1 In at 2.04 Å, 1 Pa at 2.14 Å and 1 Sr at 2.65 Å"}, "shortest_distances_of_other_pairs_Å": {"Sr–In": 3.55, "In–Pa": 3.79, "Sr–Pa": 3.8}, "lowest_mixture_of_other_formulas": [{"formula": "SrPa2O6", "space_group": "C2/m", "share_of_atoms": 0.562, "formation_energy_eV_per_atom": -3.865, "structure_is_from": "our own calculations"}, {"formula": "SrIn2O4", "space_group": "Pnma", "share_of_atoms": 0.438, "formation_energy_eV_per_atom": -2.242, "structure_is_from": "the Materials Project"}], "energy_above_that_mixture_meV_per_atom": 138}, "notes_on_the_results": {"notes": ["Through its 7 O, Sr shares edges with 2 Sr, 1 In and 4 Pa, and corners with 4 In. Through its 4 O, In shares an edge with 1 Sr, and corners with 4 Sr and 4 Pa. Through its 6 O, Pa shares edges with 4 Sr, and corners with 4 In and 2 Pa (Pa–O–Pa 137°).", "The formation energy is relative to fcc Sr (ferromagnetic in r²SCAN, unlike the real metal; the moments lower that metal by about 8 meV per Sr atom), tetragonal In, tetragonal Pa and O₂ molecules.", "No moments survive from a start with parallel spins.", "The band gap is indirect, from the zone-boundary point k = (0, 1, 0) to Γ. The least direct gap lies at Γ. Here k is in the reciprocal axes of the conventional cell."]}, "run_times": {"relaxation_and_ground_state": ["The learned potential PET-MAD, first guess at the structure, which DFT may not use (16 atoms): 18 s on 4 vCPUs (AMD EPYC).", "r²SCAN single point, 2 runs (16 atoms): 16 s (24 k-points) and 32 s (45 k-points, spin-polarised) on 4 vCPUs (Intel Xeon).", "r²SCAN single point (16 atoms, 150 k-points): 10 s on 16 vCPUs (Intel Xeon).", "r²SCAN relaxation (16 atoms, 45 k-points, 6 steps): 32 s on 16 vCPUs (Intel Xeon).", "r²SCAN single point with band energies (16 atoms, 45 k-points, bands at 84 k-points): 15 s on 16 vCPUs (Intel Xeon).", "r²SCAN single point with band energies (16 atoms, 45 k-points, bands at 10 k-points): 24 s on 4 vCPUs (Intel Xeon).", "r²SCAN+SOC single point with band energies, 2 runs (16 atoms, 24 k-points): 11 s (bands at 12 k-points) and 33 s (with a search for the band edges over many further k-points) on 16 vCPUs (Intel Xeon).", "Together these used 33 vCPU-minutes."]}}